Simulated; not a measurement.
{"formula": "IrAuSn4", "space_group": "P4/mmm", "property": "relaxed structure and formation energy", "method": {"name": "r²SCAN", "program": "dft", "known_error": "On alloys and other crystals with few anions or none in our tests, it missed measured formation enthalpies by 0.05 eV per atom and volumes by 1.5% on average. Its competing phases and elements may have used one too. Put on one zero, their energies agreed within 0.13 meV per atom in nine of ten, but about one magnetic run in fifty ended in another state."}, "notes": ["A learned potential took the relaxation's first steps, and DFT finished it. No distortion of lower symmetry was looked for, except any that an order of spins or orbitals brings, so the crystal may be unstable against one.", "The values with spin–orbit coupling rest on a further run, with no atom moved. All the others leave it out.", "The hull is built from a list of measured and predicted phases of these elements, in the same method. Most of those were relaxed by a learned potential and then loosely by DFT, which in a few left the potential's cell as it was.", "In our tests the cohesive energies of 22 transition metals missed by 0.4 eV per atom on average, and a compound carries its elements' errors in proportion.", "The states at the Fermi level are averaged over about 0.1 eV.", "The formation energy is relative to fcc Ir, fcc Au and grey Sn.", "Our list of phases has no other structure of this formula, so none was compared.", "r²SCAN puts grey tin, the reference for Sn, about 0.1 eV per atom too far below white tin, the metal (against the real difference in Mehl et al., arXiv:2010.07168). So a metal's formation energy can be about 0.1 eV too high for each Sn atom, as our fit to measured intermetallics also finds, with a wide scatter. That changes its energy above the hull only where elemental Sn is a competing phase."], "values": {"formation_energy_eV_per_atom": -0.17, "energy_above_hull_meV_per_atom": 27, "cohesive_energy_eV_per_atom": 4.1, "band_gap_eV": 0.0, "states_at_fermi_level_per_eV_per_atom": 0.35, "unenhanced_sommerfeld_coefficient_mJ_per_K2_per_mol_of_atoms": 0.83, "density_g_per_cm3": 10.33, "volume_Å3_per_atom": 23.14, "magnetic_order": "none", "formation_energy_with_spin_orbit_eV_per_atom": -0.17, "band_gap_with_spin_orbit_eV": 0.0, "states_at_fermi_level_with_spin_orbit_per_eV_per_atom": 0.37, "dimensions_of_bonding": 3, "is_polar": false, "nearest_neighbours_Å": {"Ir–Sn": 2.78, "Au–Sn": 2.87}, "neighbours": {"Ir": "8 Sn at 2.78 Å [cube]", "Au": "8 Sn at 2.87 Å [cube]", "Sn": "2 Ir at 2.78 Å, 2 Au at 2.87 Å and 6 Sn (1 at 3.12, 4 at 3.25 and 1 at 3.43 Å)"}, "lowest_mixture_of_other_formulas": [{"formula": "IrSn2", "space_group": "Fm-3m", "share_of_atoms": 0.5, "formation_energy_eV_per_atom": -0.298, "structure_is_from": "the Materials Project"}, {"formula": "Au2Sn3", "space_group": "Pnma", "share_of_atoms": 0.417, "formation_energy_eV_per_atom": -0.115, "structure_is_from": "our own calculations"}, {"formula": "Sn", "share_of_atoms": 0.083}], "energy_above_that_mixture_meV_per_atom": 27}, "structure": {"cell": {"a": 4.603, "c": 6.552}, "sites": [["Ir", "1a", 0, 0, 0], ["Au", "1d", 0.5, 0.5, 0.5], ["Sn", "4i", 0, 0.5, 0.2382]], "relaxed_in": "r²SCAN", "before_relaxation": {"source": "a calculated one from the Alexandria database", "space_group": "P4/mmm", "cell": {"a": 4.648, "c": 6.644}, "sites": [["Ir", "1a", 0, 0, 0], ["Au", "1d", 0.5, 0.5, 0.5], ["Sn", "4i", 0, 0.5, 0.238]]}}, "notes_on_the_results": {"notes": ["The relaxed crystal is itself among the listed phases, one from Alexandria.", "No lower state came from starting with parallel or opposed spins."]}, "run_times": {"relaxation_and_ground_state": ["The learned potential PET-MAD, first guess at the structure, which DFT may not use (6 atoms): 17 s on 4 vCPUs (AMD EPYC).", "r²SCAN single point, 10 runs: from 8 s (6 atoms, 256 k-points, light settings) to 34 s (12 atoms, 128 k-points, spin-polarised, light settings) on 4 vCPUs (AMD EPYC), summing to 3.0 min.", "r²SCAN relaxation (6 atoms, 256 k-points, 4 steps): 14 s on 4 vCPUs (AMD EPYC).", "r²SCAN single point with band energies (6 atoms, 288 k-points, bands at 157 k-points): 20 s on 4 vCPUs (AMD EPYC).", "r²SCAN single point with density of states (6 atoms, 245 k-points, 1,960-point k-mesh for the density of states): 15 s on 4 vCPUs (AMD EPYC).", "r²SCAN+SOC single point with density of states (6 atoms, 245 k-points, 1,960-point k-mesh for the density of states): 24 s on 16 vCPUs (AMD EPYC).", "Together these used 23 vCPU-minutes."]}}